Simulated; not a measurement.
{"material": "amorphous Ge₂₃Ag₇Te₇₀", "family": "selector and phase-change alloys", "design": {"base": "Te", "second": "Ag", "second_percent": 7, "third": "Ge", "third_percent": 23, "fourth": null, "fourth_percent": 0}, "nominal_atomic_percent": {"Ag": 7.0, "Ge": 23.0, "Te": 70.0}, "method": "One cell of this glass, which learned potentials quenched from the melt and DFT then relaxed. One cell's values scatter about the glass's. The melts were cooled under a load, which was chosen to bring six trial glasses near their measured densities. So fast a quench leaves more disorder than a real glass has, and the composition may really crystallise or unmix. VASP then calculated the cells in r²SCAN+rVV10 at one k-point, without spin. A cell counts as relaxed if no force is over 0.15 eV/Å. A learned potential proposes how the ions follow a strain or a field, and directions in which it slides are pinned. That can leave one cell's modulus a fifth too high. The moduli are Voigt's averages, an upper bound. Neighbours are counted within 0.4 Å of the sum of their covalent radii but not across four-membered rings, and their means are over the atoms. The mean bond length averages each kind of bond's median. The formation energy is from the elements' crystals and molecules, whose runs had their own cutoff and k-meshes, with no correction. The electrons' responses are plain r²SCAN's. The spectrum is of independent electrons on a finer mesh, with the empty bands raised by HSE06's shift. Tauc's line is fitted where α is 100,000 to 400,000 per cm. The index is at 1550 nm, from that spectrum alone. The index leaves out the defects' absorption, below the Tauc gap or under 0.25 eV in r²SCAN. A nearly gapless cell's index can be a fifth from the others'.", "check_against_measurements": {"summary": "Against measurements on chalcogenide films and glasses, this method's mean error, and its root-mean-square error in a change, were: density 3% low and 4% (32 cases, and 1 with no value); Young's modulus 14% low and 20% (32 cases); index 7% high and 11% (18 cases); dielectric constant κ 4% high and 24% (8 cases, and 2 with no value); Tauc gap 22% low and 29% (27 cases). Over amorphous materials of all sorts, they were 1% high and 2% for 50 bond lengths, and 1% high and 13% for 53 coordination numbers. Between like materials the Tauc gap did no better than predicting no change. There were too few cases to judge dielectric constant κ. No formation energy or thermal conductivity was compared.", "properties": {"density": {"bar": "met", "least_change_taken_as_resolved": "10%"}, "Young's modulus": {"bar": "missed, with an error in a change of 20%, against a bar of 13% and 44% for predicting no change", "least_change_taken_as_resolved": "22%"}, "refractive index": {"bar": "missed, with an error in a change of 11%, against a bar of 3.5% and 22% for predicting no change", "least_change_taken_as_resolved": "13%"}, "mean bond length": {"bar": "missed, with an error in a change of 2.7% among films, against a bar of 2% and 22% for predicting no change", "least_change_taken_as_resolved": "4%"}, "mean coordination number": {"bar": "missed, with an error in a change of 13% (15% among films), against a bar of 10% and 69% for predicting no change", "least_change_taken_as_resolved": "17%"}}, "failed": {"Tauc gap, between like materials": "an error in a change of 29%, against a bar of 9% and 24% for predicting no change"}}, "doubts": ["Its gap in r²SCAN is under 0.25 eV on the spectrum's finer mesh, and defect levels often inflate such a cell's ε∞, which here is 23.2."], "atoms_in_the_cell": {"Ag": 8, "Ge": 23, "Te": 71}, "density_g_per_cm3": 5.811, "youngs_modulus_gpa": 24.256, "mean_coordination": 2.98, "mean_bond_length_angstrom": 2.76, "formation_energy_ev_per_atom": 0.072, "refractive_index": 5.112, "tauc_gap_ev": 0.416, "bulk_modulus_gpa": 20.431, "shear_modulus_gpa": 9.314, "electronic_dielectric_constant": 23.239, "hse06_gap_between_levels_at_gamma_ev": 0.656, "failures": [], "structure_from_the_learned_potential": {"cubic_cell_side_angstrom": 14.631, "positions_angstrom": {"Ag": [[1.188, 8.153, 9.262], [9.304, 10.772, 12.211], [4.364, 1.233, 1.502], [0.094, 7.466, 6.576], [4.64, 8.12, 4.039], [6.927, 6.138, 12.327], [8.591, 0.461, 14.108], [13.865, 3.961, 13.252]], "Ge": [[14.625, 7.859, 12.581], [12.59, 10.24, 5.058], [5.873, 3.998, 7.001], [1.905, 0.232, 1.51], [8.143, 4.14, 0.934], [6.695, 9.467, 2.276], [1.881, 10.57, 4.297], [5.001, 13.562, 6.71], [12.714, 14.126, 12.435], [0.57, 3.089, 6.486], [11.319, 7.081, 13.692], [6.39, 1.712, 13.082], [5.818, 5.107, 1.704], [13.538, 9.867, 1.607], [7.871, 13.159, 8.591], [8.98, 6.189, 8.407], [12.589, 4.717, 8.403], [10.736, 1.56, 0.245], [3.774, 4.216, 10.288], [9.972, 5.907, 4.393], [14.613, 12.558, 10.055], [10.329, 1.711, 4.6], [1.262, 12.745, 14.353]], "Te": [[7.283, 0.542, 6.984], [6.485, 6.528, 7.765], [12.318, 14.605, 1.713], [13.635, 6.451, 0.085], [10.988, 5.189, 11.891], [9.415, 11.089, 8.316], [14.243, 11.728, 3.608], [6.707, 11.605, 5.085], [0.53, 2.422, 0.652], [7.628, 7.403, 3.986], [9.482, 7.072, 0.852], [5.065, 9.696, 6.296], [11.954, 1.966, 12.508], [0.664, 14.238, 12.051], [5.513, 4.055, 4.168], [3.775, 12.653, 13.287], [3.12, 4.592, 7.49], [14.12, 3.756, 2.872], [8.59, 3.749, 5.302], [12.218, 9.25, 9.727], [8.206, 9.433, 14.612], [6.581, 3.892, 9.695], [8.215, 14.45, 4.403], [13.807, 9.956, 7.344], [0.839, 4.256, 10.981], [12.399, 8.202, 3.477], [7.118, 1.735, 1.492], [2.753, 11.335, 6.65], [10.588, 7.328, 6.718], [8.87, 13.093, 1.677], [3.255, 11.344, 2.207], [2.19, 6.291, 12.86], [10.656, 12.014, 4.949], [3.875, 0.805, 13.349], [2.867, 7.362, 7.238], [4.902, 7.569, 1.312], [11.733, 9.462, 12.682], [3.341, 1.391, 9.902], [1.808, 7.919, 4.179], [6.22, 1.158, 10.264], [8.586, 4.033, 12.881], [13.598, 6.728, 10.149], [0.721, 13.941, 7.961], [5.757, 8.59, 12.556], [5.437, 12.509, 9.258], [13.675, 1.504, 4.589], [13.414, 5.148, 5.92], [12.854, 13.682, 6.496], [10.087, 10.713, 2.438], [10.08, 3.826, 8.73], [4.984, 4.058, 13.056], [7.762, 13.051, 12.548], [9.091, 7.441, 10.714], [12.209, 12.589, 14.466], [10.77, 3.797, 1.694], [2.653, 4.366, 3.905], [3.725, 7.345, 10.798], [9.138, 14.554, 10.439], [1.508, 10.121, 13.142], [8.434, 9.371, 5.973], [1.727, 0.26, 4.139], [11.929, 12.795, 10.338], [13.991, 2.535, 8.996], [10.923, 0.915, 7.23], [3.435, 3.905, 1.156], [6.417, 12.237, 0.57], [4.413, 13.808, 3.374], [1.449, 8.842, 1.401], [7.385, 9.683, 10.281], [1.799, 10.643, 10.31], [3.46, 1.297, 7.094]]}}, "structure_relaxed_by_dft": {"cubic_cell_side_angstrom": 14.907, "positions_angstrom": {"Ag": [[1.731, 8.394, 9.524], [9.261, 10.766, 12.387], [4.217, 1.238, 1.427], [0.343, 7.467, 6.908], [4.521, 8.305, 4.195], [6.618, 7.665, 13.886], [8.107, 0.343, 14.644], [14.084, 3.929, 13.243]], "Ge": [[0.545, 7.66, 12.738], [12.999, 10.364, 5.022], [6.049, 3.935, 7.2], [1.819, 0.265, 1.437], [7.651, 4.103, 1.338], [7.293, 9.413, 2.344], [1.957, 10.838, 4.143], [5.391, 13.926, 6.713], [12.837, 14.62, 12.832], [0.495, 3.115, 6.777], [11.724, 7.1, 13.22], [6.454, 1.597, 13.107], [5.663, 5.407, 2.176], [13.87, 9.986, 1.439], [8.121, 13.253, 8.77], [9.069, 6.325, 8.44], [12.577, 5.223, 8.46], [10.285, 1.617, 0.308], [3.816, 4.111, 10.384], [10.775, 6.123, 4.594], [14.828, 12.926, 10.568], [10.941, 1.407, 4.873], [1.313, 13.08, 14.793]], "Te": [[7.74, 0.493, 7.224], [6.585, 6.564, 7.829], [11.878, 0.095, 1.861], [13.903, 6.48, 14.55], [11.125, 5.188, 11.554], [9.634, 11.124, 8.393], [14.526, 11.88, 3.427], [7.083, 11.88, 5.183], [0.096, 2.096, 0.622], [8.273, 7.215, 3.956], [10.218, 6.904, 0.483], [5.279, 9.982, 6.229], [11.879, 2.169, 12.979], [0.54, 14.731, 12.476], [5.043, 5.522, 4.672], [3.752, 13.05, 13.584], [3.281, 4.538, 7.679], [14.397, 3.6, 2.898], [9.509, 3.721, 5.571], [12.719, 9.588, 9.866], [8.831, 9.364, 0.092], [6.657, 3.865, 9.912], [8.613, 14.673, 4.629], [14.308, 10.052, 7.225], [0.756, 4.258, 10.951], [12.651, 8.38, 3.359], [6.882, 1.677, 1.893], [2.953, 11.618, 6.441], [10.905, 7.532, 6.982], [8.964, 13.228, 1.779], [3.229, 11.49, 1.912], [2.676, 6.235, 13.26], [11.062, 12.134, 5.075], [3.905, 0.888, 13.559], [3.095, 7.358, 7.368], [5.13, 7.837, 1.376], [11.827, 9.676, 12.628], [3.334, 1.385, 9.906], [1.703, 8.217, 4.125], [6.311, 1.07, 10.389], [7.972, 5.248, 13.875], [14.298, 7.174, 10.342], [0.763, 14.2, 8.457], [5.368, 9.451, 12.266], [5.568, 12.798, 9.207], [14.179, 1.408, 4.748], [13.855, 5.251, 6.0], [13.433, 13.764, 6.797], [10.444, 10.944, 2.525], [10.113, 3.852, 8.374], [5.378, 4.049, 13.417], [7.792, 13.077, 12.968], [9.167, 7.406, 10.825], [12.298, 13.053, 14.843], [10.157, 3.752, 2.137], [2.39, 4.566, 3.942], [3.975, 7.358, 11.068], [9.153, 14.627, 10.785], [0.93, 10.273, 13.227], [8.604, 9.438, 5.894], [1.935, 0.17, 4.069], [12.159, 13.049, 10.77], [13.906, 2.824, 9.211], [11.462, 0.724, 7.482], [3.498, 4.056, 1.348], [6.725, 11.855, 0.651], [4.51, 13.822, 2.993], [1.434, 8.758, 1.39], [7.619, 9.871, 10.264], [1.786, 11.007, 10.673], [3.538, 1.185, 7.091]]}}, "run_times": ["melt and quench on the learned potential PET-MAD-S 1.6 (with VASP's single points, to correct its pressure), 6 runs (98 to 102 atoms): 3,540 to 3,826 s each on 4 vCPUs (Intel Xeon).", "r²SCAN+rVV10 relaxation in VASP, 6 runs (98 to 102 atoms): 677 to 3,573 s each on 16 vCPUs (AMD EPYC, Intel Xeon).", "r²SCAN response to a field in VASP, with no result, 3 runs: 66 to 141 s each on 16 vCPUs (AMD EPYC, Intel Xeon).", "r²SCAN+rVV10 elastic constants in VASP, 5 runs (98 to 102 atoms): 1,028 to 1,611 s each on 16 vCPUs (AMD EPYC, Intel Xeon).", "HSE06 levels in VASP, 4 runs (98 to 102 atoms): 235 to 371 s each on 16 vCPUs (AMD EPYC).", "r²SCAN optical spectrum in VASP, 4 runs (98 to 102 atoms): 463 to 945 s each on 16 vCPUs (AMD EPYC).", "r²SCAN response to a field in VASP (102 atoms): 4,227 s on 16 vCPUs (Intel Xeon).", "r²SCAN+rVV10 force constants in VASP (102 atoms): 825 s on 16 vCPUs (Intel Xeon)."]}